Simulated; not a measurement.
{"formula": "YIrGa2", "space_group": "Cmcm", "property": "plasma frequency and Fermi velocity", "method": {"name": "r²SCAN", "program": "The DFT code and BoltzTraP2 26.3.1", "known_error": "In our tests on 28 metals, its plasma frequencies missed the measured ones by 13% in the median and were mostly too high, most of all in the magnets Fe and FeSn, at 1.7 and 2.6 times the measured."}, "notes": ["BoltzTraP2 interpolated the bands from 4350 irreducible k-points. The sums over the Fermi surface are at 300 K, without spin–orbit coupling. The plasma frequency is Drude's, unscreened. All electrons are taken to have one mean free path λ, which isn't calculated. Correlations that make electrons heavier are left out."], "values": {"plasma_frequency_eV": 4.66, "rms_fermi_velocity_1e5_m_per_s": 5.06, "resistivity_times_mean_free_path_1e-16_ohm_m2": 12.4, "lowest_plasma_frequency_eV": 4.15, "highest_plasma_frequency_eV": 5.34, "resistivity_times_mean_free_path_along_best_axis_1e-16_ohm_m2": 9.96, "resistivity_times_mean_free_path_along_worst_axis_1e-16_ohm_m2": 14.7}, "structure": {"cell": {"a": 4.276, "b": 10.165, "c": 6.725}, "sites": [["Y", "4c", 0, 0.0799, 0.25], ["Ir", "4c", 0, 0.7947, 0.25], ["Ga", "8f", 0, 0.3613, 0.0547]], "relaxed_in": "r²SCAN", "starting_structure": "a calculated one from the Open Quantum Materials Database"}, "ground_state": {"method": "r²SCAN", "program": "dft", "energy_above_hull_meV_per_atom": 18, "magnetic_order": "none"}, "notes_on_the_results": {"notes": ["The plasma frequency is 5.34 eV along a, 4.41 along c and 4.15 along b, with a root mean square of 4.66. On their own k-mesh, these sums have 0.59 states per eV and atom at the Fermi level.", "The resistivity times λ is 9.96 × 10⁻¹⁶ Ω m² along a, 13.6 along c and 14.7 along b, with a harmonic mean of 12.4."]}, "run_times": {"this_property": ["r²SCAN single point with band energies (8 atoms, 288 k-points, bands at 102 k-points): 14 s on 4 vCPUs (AMD EPYC).", "r²SCAN single point with band energies, 9 runs (8 atoms, 288 k-points): from 11 s (bands at 240 k-points) to 34 s (bands at 2,175 k-points) on 16 vCPUs (AMD EPYC), summing to 3.0 min.", "BoltzTraP2, band interpolation and Boltzmann transport, 4 runs (8 atoms, 6 bands): from 8 s (102 irreducible k-points) to 17 s (1,623 irreducible k-points) on 4 vCPUs (AMD EPYC), summing to 45 s.", "BoltzTraP2, band interpolation and Boltzmann transport (8 atoms, 6 bands, 4,350 irreducible k-points): 62 s on 32 vCPUs (Intel Xeon).", "Together these used 84 vCPU-minutes."]}}